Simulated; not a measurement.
{"formula": "Ni2InSeS2", "space_group": "Cc", "property": "electric field gradients and quadrupole couplings", "method": {"name": "r²SCAN", "program": "our DFT code", "known_error": "In our tests on 74 crystals, none a known magnet or with a U, 83 quadrupole couplings lay typically 10% from the measured ones, but small ones can be far off, and in four salts with nearly degenerate d orbitals Fe's Mössbauer splittings were mostly 1.6 to 3 times too large."}, "notes": ["The gradients are for atoms at rest. Vzz is the tensor's principal value of largest size. A coupling is the size of eQVzz/h, for the isotope's tabulated quadrupole moment Q (Stone, IAEA, INDC(NDS)-0833, 2021). A site's number counts its element's sites in the structure's order.", "Spin–orbit coupling is left out, which can move the gradients at and beside In. In our tests it moved some heavy elements' by next to nothing, and Bi's in Bi₂Se₃ by over half.", "The gradients are those of the magnetic state, whose order, uneven filling of the orbitals or slight distortion can give a site a gradient or an asymmetry that the structure's symmetry forbids. Where it makes a site's atoms differ, the largest is given. An NQR line leaves out the hyperfine field of that order, which would split it.", "The remaining notes are on the crystal's structure and ground state.", "r²SCAN's large moments can open a gap in a chalcogenide or pnictide of Fe, Co or Ni that is really a metal, as FeSe is, though a real gap may also be over twice as wide.", "r²SCAN can choose the wrong magnetic order, or give one to a crystal that really has none."], "caution": "Some of these results are doubtful; see the notes after them.", "structure": {"cell": {"a": 6.683, "b": 11.584, "c": 6.551, "beta": 106.7}, "sites": [["Ni", "4a", 0, 0.0901, 0], ["Ni", "4a", 0.0003, 0.2535, 0.4513], ["In", "4a", 0.497, 0.0911, 0.4771], ["Se", "4a", 0.4012, 0.4114, 0.1204], ["S", "4a", 0.3527, 0.0966, 0.0764], ["S", "4a", 0.3421, 0.2629, 0.6039]], "relaxed_in": "r²SCAN", "starting_structure": "a calculated one from the Open Quantum Materials Database"}, "values": {"sites": {"Ni1": {"Vzz_1e21_V_per_m2": 15.3, "asymmetry": 0.14, "isotope": "61Ni", "quadrupole_coupling_size_MHz": 59.8, "highest_NQR_line_MHz": 30.0}, "Ni2": {"Vzz_1e21_V_per_m2": 5.38, "asymmetry": 0.76, "isotope": "61Ni", "quadrupole_coupling_size_MHz": 21.1, "highest_NQR_line_MHz": 11.5}, "In": {"Vzz_1e21_V_per_m2": 4.35, "asymmetry": 0.98, "isotope": "115In", "quadrupole_coupling_size_MHz": 81.2, "highest_NQR_line_MHz": 12.4}, "Se": {"Vzz_1e21_V_per_m2": 13.4, "asymmetry": 0.37}, "S1": {"Vzz_1e21_V_per_m2": -4.16, "asymmetry": 0.37, "isotope": "33S", "quadrupole_coupling_size_MHz": 6.98, "highest_NQR_line_MHz": 3.57}, "S2": {"Vzz_1e21_V_per_m2": 5.64, "asymmetry": 0.35, "isotope": "33S", "quadrupole_coupling_size_MHz": 9.47, "highest_NQR_line_MHz": 4.83}}}, "ground_state": {"method": "r²SCAN", "program": "our DFT code", "energy_above_hull_meV_per_atom": 88, "magnetic_order": "antiferromagnetic"}, "notes_on_the_results": {"notes": ["By Löwdin's projections, In's p orbital along the axis of Vzz holds 0.50 electrons, and the two across it 0.53 each on average. These counts move charge from anions to cations, so they compare only between sites with like neighbours, and to about 0.03 electron. In our tests an imbalance of under 0.2 electron followed the gradient poorly.", "The gradient at Ni1 and Ni2 is less sure than the known error says. In our repeats of gradients over 0.3 × 10²¹ V/m² that passed our other checks, our DFT code's and VASP's sizes differed by over a quarter at 17 of 48 sites of Ni and 12 of 44 of Ir, against 4% of all others.", "Where the asymmetry is near 1, Vzz's sign and axis say little.", "The remaining notes are on the crystal's structure and ground state.", "Against the structure on which the magnetic orders were first compared, the lowest one's relaxation strains the crystal by up to 1.5% and shifts atoms by up to 0.15 Å."]}, "run_times": {"this_property": ["Our DFT code, r²SCAN single point with electric field gradients (12 atoms, 420 k-points, spin-polarised): 3.3 min on 16 vCPUs (AMD EPYC).", "Our DFT code, r²SCAN single point (12 atoms, 420 k-points, spin-polarised): 4.1 min on 16 vCPUs (AMD EPYC).", "Together these used 2.0 vCPU-hours."]}}